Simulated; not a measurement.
{"property": "how strain changes a hop's barrier", "host": "wurtzite BeO", "formula": "BeO", "defect": "an interstitial He", "symbol": "He_i", "method": "Plane-wave PAW DFT, in a supercell of 224 sites with one k-point away from Γ, Gaussian smearing of 0.01 eV and no symmetry, at 0 K and without vibrations, dispersion or spin–orbit coupling. The starts are the lowest form and the highest saddle of the lowest path for long-range travel that a search with elastic bands had found in r²SCAN, without strain and with an older build. r²SCAN relaxed the atoms to 0.005 eV/Å without strain, and to 0.01 at each strain of the series. The saddle, to twice those forces, came from a minimum-mode search that tested its curvature and order once but not its ends, and was mostly followed by relaxations across that mode and our own Newton steps along it. HSE06 and PBEsol each moved the atoms again, without strain. Each method has its own lattice and elastic constants, and its cutoff's middle is 570 eV in r²SCAN, 510 eV in HSE06 and 510 eV in PBEsol. Each relaxed cell was searched for lower electronic states. A strained one starts from the unstrained structure and magnetic order, so another form may come lower under strain. Dipoles come from the stress less the perfect supercell's, averaged over the defect's own symmetry.", "known_error": "This kind missed its check against measurements. The main methods missed five measured migration volumes, all small, by 93% of their mean size on average. Only one was in a host with a gap, germanium, where r²SCAN has the right sign but over twice the size. No saddle's anisotropy was checked. A migration volume can depend on the supercell's size, mostly in oxides and Ge. In r²SCAN a larger supercell changed 13 of 77 migration volumes by over 10% and 0.5 Å³, with a median of 19% among those. Ten of them were among the 32 in oxides, and two among the five in Ge.", "definitions": "Strain and stress are positive in tension. The conventional cell's a lies along x and its b in the plane of x and y, and tensors are listed as xx, yy, zz, yz, xz and xy. The elastic dipole is minus the formation energy's slope in the strain, with the atoms' chemical potentials fixed. The relaxation volume is that energy's slope in the pressure, where 1 Å³ is 6.24 meV/GPa. It's the crystal's change of volume at a fixed number of sites. An atom's listed neighbours are only its nearest, and may leave out bonds that are over about a tenth longer. The barrier is the saddle's energy over the lowest form's, which needn't lie beside it, and leaves out the defect's formation. The migration dipole is the saddle's less the mean over the lowest form's orientations, and a positive migration volume means that pressure raises the barrier. Under biaxial strain the crystal is a film on the named plane with a free face, and under uniaxial stress a bar along the named direction with free sides, both by linear elasticity.", "notes": ["This charge needn't be the stable one at a given Fermi level.", "The series changes the barrier by more than the margin at which the search met another path's top. No such rival was strained, so at the larger strains this needn't be the barrier to travel.", "Without strain, one such path runs only along one line, or any equivalent one, and the search found none as low that spreads further."], "host_crystal": {"space_group": "P6_3mc", "a_b_c_Å": {"r²SCAN": [2.691, 2.691, 4.371], "HSE06": [2.684, 2.684, 4.357], "PBEsol": [2.692, 2.692, 4.371]}, "volume_per_atom_Å3": {"r²SCAN": 6.85, "HSE06": 6.8, "PBEsol": 6.86}, "bulk_modulus_GPa": {"r²SCAN": 225, "HSE06": 228, "PBEsol": 217}, "elastic_constants_in_r²SCAN_GPa": {"C11": 462, "C12": 125, "C13": 87, "C33": 501, "C44": 149, "C66": 168}, "band_gap_eV": {"r²SCAN": 8.56, "HSE06": 9.65, "PBEsol": 7.52}, "gap_under_pressure_meV_per_GPa": {"r²SCAN": 49.3, "HSE06": 50.0, "PBEsol": 48.1}}, "lowest_form": {"charge": 0, "net_spin_μB": 0, "structure_in_r²SCAN": {"point_group_within_0.1_Å": "3m", "in_words": "One He lies between the sites, with 3 Be at 1.73 Å and 6 O at 1.91 to 1.99 Å.", "nearest_atoms_Å": ["He 0.00 0.00 0.00", "Be 0.00 1.60 -0.66", "Be -1.39 -0.80 -0.66", "Be 1.39 -0.80 -0.66", "O -1.39 -0.80 1.04", "O 0.00 1.60 1.04", "O 1.39 -0.80 1.04", "O -1.38 0.80 -1.20", "O 0.00 -1.59 -1.20", "O 1.38 0.80 -1.20"]}, "Bader_charges_and_volumes_in_r²SCAN": "He -0.08 e and 3.3 Å³; the perfect host's Be +1.76 e and 1.4 Å³; the perfect host's O -1.76 e and 12.3 Å³", "elastic_dipole_eV": {"r²SCAN": [6.3, 6.3, 5.7, 0.0, 0.0, 0.0], "HSE06": [6.3, 6.3, 5.7, 0.0, 0.0, 0.0], "PBEsol": [6.0, 6.0, 5.4, 0.0, 0.0, 0.0]}, "relaxation_volume_Å3": {"r²SCAN": 4.3, "HSE06": 4.3, "PBEsol": 4.3}}, "saddle": {"charge": 0, "net_spin_μB": 0, "structure_in_r²SCAN": {"point_group_within_0.1_Å": "3m", "in_words": "One He lies between the sites, with 3 Be at 1.71 Å and 3 O at 1.74 Å.", "nearest_atoms_Å": ["He 0.00 0.00 0.00", "Be 1.42 -0.82 0.48", "Be -1.42 -0.82 0.48", "Be 0.00 1.64 0.48", "O 0.00 -1.74 -0.06", "O -1.51 0.87 -0.06", "O 1.51 0.87 -0.06"]}, "Bader_charges_and_volumes_in_r²SCAN": "He -0.09 e and 3.7 Å³", "elastic_dipole_eV": {"r²SCAN": [13.4, 13.4, 0.6, 0.0, 0.0, 0.0], "HSE06": [13.4, 13.4, 0.8, 0.0, 0.0, 0.0], "PBEsol": [12.8, 12.8, 0.7, 0.0, 0.0, 0.0]}, "relaxation_volume_Å3": {"r²SCAN": 6.5, "HSE06": 6.5, "PBEsol": 6.5}}, "hop": {"largest_moves_between_its_ends": "He by (0.0, 0.0, -2.2) Å", "barrier_eV": {"r²SCAN": 1.84, "HSE06": 1.82, "PBEsol": 1.75}, "migration_dipole_eV": {"r²SCAN": [7.1, 7.1, -5.1, 0.0, 0.0, 0.0], "HSE06": [7.1, 7.1, -5.0, 0.0, 0.0, 0.0], "PBEsol": [6.8, 6.8, -4.7, 0.0, 0.0, 0.0]}, "migration_volume_Å3": {"r²SCAN": 2.2, "HSE06": 2.2, "PBEsol": 2.2}, "slopes_of_the_barrier": {"meV_per_%_of_biaxial_strain": {"(0 0 1)": {"r²SCAN": -160, "HSE06": -160, "PBEsol": -153}}, "meV_per_%_of_strain_under_uniaxial_stress": {"[1 0 0]": {"r²SCAN": -60, "HSE06": -60, "PBEsol": -57}}}, "classical_rates_with_an_assumed_prefactor_of_1e13_per_s": {"at_400_°C": {"log10_of_hops_per_s": {"r²SCAN": -0.7, "HSE06": -0.6, "PBEsol": -0.1}, "factor_at_1_GPa_of_pressure": {"r²SCAN": 0.79, "HSE06": 0.79, "PBEsol": 0.79}, "range_of_the_methods_in_decades": 0.6}}}, "agreement_of_the_methods": "Each of the defect's volumes and slopes has 3 methods. Of the 5 that aren't close to zero, they agree on every sign, and their range is a median 2% of the largest size.", "series_in_r²SCAN": {"hydrostatic_pressure": {"volume_change_%": [-1.5, 0.0, 1.5], "pressure_GPa": [3.47, 0.0, -3.27], "lowest_form": {"change_in_formation_energy_meV": [93, 0, -90], "mean_distance_from_He_to_its_3_nearest_Be_Å": [1.721, 1.73, 1.739]}, "saddle": {"change_in_formation_energy_meV": [139, 0, -136], "mean_distance_from_He_to_its_3_nearest_Be_Å": [1.697, 1.709, 1.721]}, "barrier_eV": [1.882, 1.836, 1.79]}, "biaxial_strain_on_(0 0 1)": {"strain_%": [-2.0, -1.0, 0.0, 1.0, 2.0], "stress_GPa": [-12.19, -5.82, 0.0, 5.32, 10.16], "volume_change_per_unit_strain": 1.65, "lowest_form": {"change_in_formation_energy_meV": [216, 107, 0, -105, -208], "mean_distance_from_He_to_its_3_nearest_Be_Å": [1.697, 1.714, 1.73, 1.746, 1.763]}, "saddle": {"change_in_formation_energy_meV": [556, 272, 0, -261, -510], "mean_distance_from_He_to_its_3_nearest_Be_Å": [1.675, 1.692, 1.709, 1.727, 1.745]}, "barrier_eV": [2.176, 2.001, 1.836, 1.68, 1.533]}, "uniaxial_stress_along_[1 0 0]": {"strain_%": [-1.0, 0.0, 1.0], "stress_GPa": [-4.33, 0.0, 4.08], "volume_change_per_unit_strain": 0.62, "lowest_form": {"change_in_formation_energy_meV": [41, 0, -39], "mean_distance_from_He_to_its_3_nearest_Be_Å": [1.724, 1.73, 1.736]}, "saddle": {"change_in_formation_energy_meV": [98, 0, -103], "mean_distance_from_He_to_its_3_nearest_Be_Å": [1.703, 1.709, 1.716]}, "barrier_eV": [1.893, 1.836, 1.771]}}, "run_times": ["r²SCAN relaxation and search for lower states of the perfect supercell, in the DFT code (224 atoms): 176 s on 8 vCPUs (AMD EPYC).", "r²SCAN relaxation and search for lower states, in the DFT code (225 atoms): 205 s on 8 vCPUs (AMD EPYC 9755).", "r²SCAN relaxations and searches for lower states under strain of the perfect supercell, in the DFT code, 3 runs (224 atoms): 253 to 613 s each on 8 vCPUs (AMD EPYC).", "r²SCAN relaxations and searches for lower states under strain, in the DFT code (225 atoms): 897 s on 8 vCPUs (AMD EPYC 9755).", "r²SCAN saddle search and search for lower states, in the DFT code (225 atoms): 686 s on 8 vCPUs (AMD EPYC 9755).", "r²SCAN saddle searches and searches for lower states under strain, in the DFT code (225 atoms): 1,020 s on 8 vCPUs (AMD EPYC 9755).", "HSE06 relaxation and search for lower states of the perfect supercell, in the DFT code (224 atoms): 24 s on one H200.", "HSE06 relaxation and search for lower states, in the DFT code (225 atoms): 21 s on one H100.", "HSE06 saddle search and search for lower states, in the DFT code (225 atoms): 26 s on one H100.", "PBEsol relaxation and search for lower states of the perfect supercell, in the DFT code (224 atoms): 72 s on 8 vCPUs (AMD EPYC).", "PBEsol relaxation and search for lower states, in the DFT code (225 atoms): 99 s on 8 vCPUs (AMD EPYC 9755).", "PBEsol saddle search and search for lower states, in the DFT code (225 atoms): 103 s on 8 vCPUs (AMD EPYC 9755)."]}